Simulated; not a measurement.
{"formula": "GdErH2I4", "space_group": "P-6m2", "property": "effective masses", "method": {"name": "r²SCAN+rVV10 without spin–orbit coupling or phonons, as the bare bands' conductivity masses, averaged over each edge's carriers at 300 K", "program": "Our DFT code and BoltzTraP2 26.3.1"}, "notes": ["A carrier's mass is the harmonic mean over directions.", "The distance to the next band is the least at one k-point, among the states within 0.1 eV of the edge.", "The masses are averaged over magnetic domains.", "Spin–orbit coupling on its heavy atoms can change the masses markedly.", "Real 4f levels, which are left out, can lie within the gap, and then take the place of a band edge.", "The moments are held in their order, which a real crystal may have lost at 300 K. Another order, even of nearly the same energy, can halve or double a heavy mass.", "Values are capped at 50 mₑ. A heavier mass is only rough, and the interpolation's noise can make it far too light.", "The magnetic cell is 4 times as large as the crystal's primitive cell. That folds the bands, so the next band can be the same one, brought from another wavevector.", "The remaining notes are on the crystal's structure and ground state.", "Er is calculated as trivalent, with its 4f electrons held in the core, so their moment and levels are left out. Its PAW file is pslibrary's, regenerated with an added f projector that was set by agreement with VASP.", "The ground state leaves out spin–orbit coupling, which may narrow its gap.", "The gap in r²SCAN+rVV10 is usually too narrow, but the 4f levels that are left out, above all Pr's and Tb's, can really lie inside a wide gap, and make the real one narrower still.", "r²SCAN+rVV10 can choose the wrong magnetic order, or give one to a crystal that really has none."], "caution": "Some of these results are doubtful; see the notes after them.", "structure": {"cell": {"a": 3.978, "c": 15.422}, "sites": [["Gd", "1a", 0, 0, 0], ["Er", "1b", 0, 0, 0.5], ["H", "1c", "1/3", "2/3", 0], ["H", "1f", "2/3", "1/3", 0.5], ["I", "2h", "1/3", "2/3", 0.3653], ["I", "2i", "2/3", "1/3", 0.1385]], "relaxed_in": "r²SCAN+rVV10", "starting_structure": "a calculated one from the Open Quantum Materials Database"}, "values": {"electron_mass_mₑ": "over 50", "electron_masses_by_direction_mₑ": {"in the ab plane": "over 50", "along c": "over 50"}, "electron_density_of_states_mass_mₑ": 25, "effective_density_of_conduction_states_at_300_K_per_cm3": 3.2e+21, "distance_to_the_next_conduction_band_of_its_spin_eV": 0.0, "hole_mass_mₑ": 1.3, "hole_masses_by_direction_mₑ": {"in the ab plane": 1.4, "along c": 1.1}, "hole_density_of_states_mass_mₑ": 2.1, "effective_density_of_valence_states_at_300_K_per_cm3": 7.9e+19, "distance_to_the_next_valence_band_of_its_spin_eV": 0.23}, "ground_state": {"method": "r²SCAN+rVV10", "program": "our DFT code", "energy_above_hull_meV_per_atom": 1, "magnetic_order_without_the_4f_moments_of_Er": "antiferromagnetic"}, "notes_on_the_results": {"notes": ["Electrons: 110 mₑ in the ab plane and 1800 along c, with a harmonic mean of 150. Their density-of-states mass, with all bands and valleys, is 25.2 mₑ. Two bands of one spin meet at the edge, to within 5 meV.", "The conduction bottom is probably gadolinium's empty 4f level, as it chiefly was in 161 of the 162 similar crystals with such heavy electrons whose edges we analysed. The electrons' masses then depend strongly on where that level falls, and in one repeat a second code's was nearly three times as heavy."], "on_the_method": {"known_error": "We have no test on magnets or on bands as narrow as its electrons', whose masses depend strongly on the functional, and whose real carriers often hop as small polarons."}}, "run_times": {"this_property": ["Our DFT code, r²SCAN+rVV10 single point with band energies, 8 runs (32 atoms, 144 k-points, spin-polarised): from 2.4 min (bands at 2 k-points) to 30 min (bands at 160 k-points) on 16 vCPUs (Intel Xeon), summing to 89 min.", "BoltzTraP2, band interpolation and Boltzmann transport (32 atoms, 40 bands, 326 irreducible k-points): 8 s on 4 vCPUs (AMD EPYC).", "Together these used 24 vCPU-hours."]}}